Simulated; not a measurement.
{"formula": "BaNi5Ga3", "space_group": "Cmcm", "property": "electric field gradients and quadrupole couplings", "method": {"name": "r²SCAN", "program": "our DFT code", "known_error": "In our tests on 74 crystals, 83 quadrupole couplings of various elements lay typically 10% from the measured ones, and within 25% four times in five, though small ones can be far off."}, "notes": ["The gradients are for atoms at rest. Vzz is the tensor's principal value of largest size. A coupling is the size of eQVzz/h, for the isotope's tabulated quadrupole moment Q (Stone, IAEA, INDC(NDS)-0833, 2021). A site's number counts its element's sites in the structure's order."], "caution": "Some of these results are doubtful; see the notes after them.", "values": {"sites": {"Ba": {"Vzz_1e21_V_per_m2": 9.86, "asymmetry": 0.18, "isotope": "137Ba", "quadrupole_coupling_size_MHz": 56.3, "highest_NQR_line_MHz": 28.3}, "Ni1": {"Vzz_1e21_V_per_m2": -1.16, "asymmetry": 0.79, "isotope": "61Ni", "quadrupole_coupling_size_MHz": 4.53, "highest_NQR_line_MHz": 2.49}, "Ni2": {"Vzz_1e21_V_per_m2": -1.84, "asymmetry": 0.18, "isotope": "61Ni", "quadrupole_coupling_size_MHz": 7.19, "highest_NQR_line_MHz": 3.62}, "Ni3": {"Vzz_1e21_V_per_m2": 3.0, "asymmetry": 0.55, "isotope": "61Ni", "quadrupole_coupling_size_MHz": 11.8, "highest_NQR_line_MHz": 6.17}, "Ga1": {"Vzz_1e21_V_per_m2": 10.4, "asymmetry": 0.66, "Vzz_axis": "along b", "isotope": "69Ga", "quadrupole_coupling_size_MHz": 43.1, "highest_NQR_line_MHz": 23.1}, "Ga2": {"Vzz_1e21_V_per_m2": -3.41, "asymmetry": 0.29, "Vzz_axis": "towards a neighbouring Ni", "isotope": "69Ga", "quadrupole_coupling_size_MHz": 14.1, "highest_NQR_line_MHz": 7.15}}}, "structure": {"cell": {"a": 3.876, "b": 12.306, "c": 11.862}, "sites": [["Ba", "4c", 0, 0.1859, 0.25], ["Ni", "4a", 0, 0, 0], ["Ni", "8f", 0, 0.1877, 0.5605], ["Ni", "8f", 0, 0.4526, 0.1424], ["Ga", "4c", 0, 0.9147, 0.25], ["Ga", "8f", 0, 0.3783, 0.5375]], "relaxed_in": "r²SCAN", "starting_structure": "a guess, made by putting other elements into a known structure and scaling its cell"}, "ground_state": {"method": "r²SCAN", "program": "our DFT code", "energy_above_hull_meV_per_atom": 64, "magnetic_order": "none"}, "notes_on_the_results": {"notes": ["By Löwdin's projections, Ga1's p orbital along the axis of Vzz holds 0.71 electrons, and the two across it 0.90 each on average; Ga2's p orbital along the axis of Vzz holds 0.85 electrons, and the two across it 0.80 each on average. These counts move charge from anions to cations, so they compare only between sites with like neighbours, and to about 0.03 electron. In our tests an imbalance of under 0.2 electron followed the gradient poorly.", "The gradient at Ni1, Ni2 and Ni3 is less sure than the known error says. In our repeats of gradients over 0.3 × 10²¹ V/m² that passed our other checks, our DFT code's and VASP's sizes differed by over a quarter at 17 of 48 sites of Ni and 12 of 44 of Ir, against 4% of all others.", "At Ba, Ni1, Ni2 and Ni3, a coarser mesh of k-points may change the gradient by up to a quarter, or by 0.04 × 10²¹ V/m² where it is small."]}, "run_times": {"this_property": ["Our DFT code, r²SCAN single point with electric field gradients, 2 runs (18 atoms): 36 s (324 k-points) and 90 s (648 k-points) on 16 vCPUs (Intel Xeon).", "Our DFT code, r²SCAN single point (18 atoms, 324 k-points): 56 s on 16 vCPUs (Intel Xeon).", "Together these used 49 vCPU-minutes."]}}